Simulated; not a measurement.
{"title": "Selective deposition: Ru(tmm)(CO)₃ [tricarbonyl(trimethylenemethane)ruthenium] on a layer of the inhibitor BuPO₃H₂ [butylphosphonic acid] on amorphous SiO₂ with 4.1 OH per nm²", "layer": {"each_molecule_binds_by": "BuPO₃H₂ + OH* → PC₄H₁₀O₃* + H₂O", "molecules_in_the_full_cell": 5, "molecules_per_nm2": 3.4, "note": "The layer is taken as given here, whether or not it would form and last at a process's temperature."}, "notation": "A star marks what is bound to the surface, and an inhibitor's group is written as its formula in square brackets.", "series": [{"series": "Selective deposition: Ru(tmm)(CO)₃ [tricarbonyl(trimethylenemethane)ruthenium] on a layer of BuPO₃H₂ [butylphosphonic acid] on each surface", "what_changes": "the surface"}, {"series": "Selective deposition: each precursor on a layer of BuPO₃H₂ [butylphosphonic acid] on amorphous SiO₂ with 4.1 OH per nm²", "what_changes": "the precursor"}, {"series": "Selective deposition: Ru(tmm)(CO)₃ [tricarbonyl(trimethylenemethane)ruthenium] on a layer of each inhibitor on amorphous SiO₂ with 4.1 OH per nm²", "what_changes": "the inhibitor"}], "method": {"slab": "The slab was cut from a glass that the learned potential PET-MAD-S 1.6 quenched from the melt, and that r²SCAN+rVV10 relaxed to zero stress. Its lower part is held, and the cut bonds there are capped with H or OH. That potential chose which silanols to condense, and annealed the top, and r²SCAN+rVV10 then chose among several forms. Learned potentials proposed the layer's packing. For this record DFT relaxed all but the 34 held atoms of the slab's 181 (Si₂₉P₅C₂₀H₅₇O₇₀), in a periodic cell of 12.05 by 12.04 Å at 91° (1.45 nm²) that is 32.5 Å high. Those atoms and that height are the full layer's.", "dft": "Plane-wave PAW DFT, with a cutoff of 540 eV (around which the plane waves fade out), the Γ point alone, Gaussian smearing of 0.01 eV and a dipole correction. Each gas is one molecule in a box, at the same cutoff. Structures were converged on r²SCAN+rVV10's own forces, to 0.05 eV/Å, or at worst 0.1, unless a doubt says otherwise, by our optimiser, in which a learned potential only chooses the next point. Each energy is then a single point with a search for lower electronic states, magnetic ones included. The values in HSE06-D3(BJ), optB88-vdW, rev-vdW-DF2 and ωB97M-V are such single points on r²SCAN+rVV10's structures, and not those methods' own minima or saddles.", "search": "The structures were proposed by the potential PET-MAD (PET-MAD-S 1.6, learned from r²SCAN without spin), with D3(BJ) added. For binding, the whole precursor was dropped on the layer from up to 30 starts, and the lowest were briefly annealed with the layer. A reaction's own start counts as bound too, unless the potential's way in to it has a hump that would hinder it. A lower start behind such a hump is noted, or listed as a reaction if it binds by over 1.8 eV. Each search's energies count from the lowest, in DFT, of a few forms of the layer alone, among them any lower one that it had itself made. These reactions were searched, unless a note says otherwise: the sort that is fastest on the clean face and up to two others, at the roomiest places that the layer leaves, and the likeliest of a few sorts of attack on the inhibitor. For each, the precursor was lowered into the layer from up to 30 starts, held with its bonds half made, and annealed. The lowest structures were climbed to saddles, or scanned along those bonds. Where the top was low, the precursor was also drawn back out by stages, to look for a higher point on its way in. DFT then converged the best path's top and its products, but didn't follow the path between them. A saddle has a negative curvature in DFT along the reacting bonds, and may have soft unstable motions besides. Where none was reached, the top is a structure that springs held, without the springs' energy, which can lie above or below the true saddle. Where the way in has a top too, the values are for the one whose free energy at 500 K is estimated to be higher, and each rate takes whichever is higher by its own method and temperature. A second learned potential also annealed some of the best structures, and its structure is used where DFT found that clearly lower. A lower pose or path, or another reaction altogether, may exist.", "warnings": "The optimiser's points go through the program's interface for dynamics, which can warn of a trajectory's energy whenever the search jumps to an unrelated structure. A real change of electronic state at a given structure shows against its single point, and is then listed as a doubt.", "states": "All of these are r²SCAN+rVV10's, unless a key names another method. An atom's number is its place in the cell, and a bonded neighbour is any atom within about 1.3 times the sum of the covalent radii, which at a saddle can be a mere contact. Energies count from the surface before the step, with any arriving gas far away. A slab's gap and edges are those of the whole thin slab at its k-points, surface states and underside included, so they aren't the material's own. The dipole is the whole cell's, and is positive where its positive end is on top. The room above a site is the mean distance to the inhibitors' nearest heavy atom from points 1.5, 3 and 4.5 Å above it, each counted up to 6 Å. Positions are those of the precursor and the atoms that hold it, with the vacuum along +z.", "rates": "Rates are by transition-state theory, from each named method's energies on r²SCAN+rVV10's structures, with a value for each temperature. The spread is the range of the methods' logarithms. rev-vdW-DF2 and optB88-vdW are close kin, so their agreement shows little. Gases are ideal, with their translation, rigid rotation, symmetry number and spin. Estimated vibrations come from a rule of ours, which turns a gas's rigid motions into soft vibrations and is fitted to calculated ones, so their prefactors are only typical ones. On 919 calculated states, most of them outside that fit, it misses the free energy's thermal part by 12% on average (about 13-fold in a rate at 280 °C), and by far more with bulky ligands, so it's shifted to match a like calculated state where there is one. For a bulky precursor that is bonded or reacting on an insulator's layer, that shift instead comes from fits of ours to how tightly its structure is held, made on about 4,000 calculated states. With each face left out in turn, they miss those states' thermal part by 5% on average (about threefold in a rate at 250 °C). They're less sure in the most crowded states, and at a top that is no saddle. Every site is taken to cover 0.2 nm², to match the calculated one, to ignore its neighbours and to trap each molecule that strikes it while it's empty. Desorption follows from that by detailed balance. “At once” marks a constant over kT/h, about 10¹³ s⁻¹, where this theory fails and no spread is given. A reaction's rate is how fast an unreacted site is converted for good, if that were its only reaction. A product can fall back until its by-product leaves, or until a further step uses it up, which is assumed to take a second. Only the time that a site spends unreacted is counted, so a rate can exceed that step's. The rate includes the wait for a molecule, so it can't exceed the collisions, and methods that all reach that limit may still differ on the barrier. Tunnelling, other conformers and a weakly bound molecule's free gliding are left out, so the spread isn't the whole error. These are single steps on an ideal face, and not rates of growth."}, "known_errors": ["This method's transition states missed our check against measurements: r²SCAN+rVV10 put 18 of 19, mostly of small molecules on silicon and metals, lower against the gas than experiments do, and was off by 0.38 eV on average (76% of their mean size, or 3.7 decades in a rate at 250 °C), and rev-vdW-DF2 by 0.30 eV (59%). A second check judged r²SCAN+rVV10's mean errors by pass marks that we fixed beforehand. Its measurements are mostly of small molecules, and its desorptions mostly of weakly bound ones, near 200 K. The 55 free-energy barriers to desorption from metals were 22% off, mostly too high, which passes, but is no better than guessing one value for all (rev-vdW-DF2 was 30% off, mostly too low, and misses). Without Au and Ag r²SCAN+rVV10's error is 32%, which would miss. The 31 on bare oxides and graphite were 18% off, which passes (rev-vdW-DF2 was 29% off, and misses). The 20 prefactors of desorption were 1.5 decades off, mostly too high, which only just passes, but is no better than guessing one value for all. The 16 free-energy barriers to a first reaction on metals were 26% off, mostly too low, which misses (rev-vdW-DF2 was 26% off, mostly too low, and misses). The 14 free-energy barriers to a layer's decomposition on metals were 51% off, mostly too high, which misses, and is no better than guessing one value for all (rev-vdW-DF2 was 50% off, and misses). The worst was four times too high, in a perfect layer that left its fragments no free site, and 3 more layers gave no value. The 10 chances that a precursor reacts at a collision were 4.2 decades off, too high in 8, which misses, and is no better than guessing one value for all (rev-vdW-DF2 was 4.0 decades off, too high in 8, and misses). About half of those references are our estimates from the dose that saturates a face, whereas the calculation is for its best site. The 12 chances that H₂ or CH₄ reacts at a collision with a metal were 1.6 decades off, too high in 12, which passes (rev-vdW-DF2 was 1.0 decades off, too high in 10, and passes). The 43 full layers' densities were 27% off, which misses. On metals the outcome was right for 42 of 43 molecules that react on heating, and 18 of 27 that leave whole, which misses. Another 5 of its slowest cases hadn't ended. No rate was checked for a precursor of Mo, Ru or Hf, on a native oxide, or for any precursor on a layer.", "The layer is one packing in a small periodic cell, on an ideal slab, and a missing molecule repeats in every cell. A real layer has a range of gaps, and boundaries and dirt, and can spread aside to make room. A co-reactant can also change it, as by hydrolysing a silane's remaining ligands. So these numbers don't say whether a real film grows. No barrier in a layer has been checked against a measurement.", "Forty cases on layers were searched again, from another seed and with twice the effort. In r²SCAN+rVV10, 76 bound states moved by 0.06 eV on average (5% of the binding), and three were lower by 0.2 to 0.9 eV. 126 reactions' tops moved by 0.15 eV (13% of their mean distance from the gas's level): 12 were lower by 0.2 to 1.3 eV, and 14 higher by 0.2 to 1.0. So the fastest rate at 250 °C moved over a hundredfold on 17 of 75 faces. Both searches share their potentials and their rules for sites, and can miss the same path.", "Outside the rates, energies are electronic ones, extrapolated to no smearing, with no zero-point, thermal or entropy terms and no spin–orbit coupling. They hold for this slab and coverage, and the slab's size wasn't varied for this case.", "These are calculated steps on ideal slabs, and no forecast of whether or where a film grows, even where the methods agree. A rule that we built on such steps called 22 of 50 published cases of selective deposition rightly (44%), where always saying “no selectivity” gets 25.", "The SiO₂ slab isn't in its lowest form. The values here count from the slab as it was prepared, unless they say otherwise."], "doubts": ["This is one patch of 1.5 nm² of one glass, whose sites differ from each other and from other patches'. It has strained small rings, and hollows about 5 Å deep."], "on_the_full_layer": {"the_layer_alone": {"room_above_the_roomiest_site_Å": 3.1, "gap_eV": {"r²SCAN+rVV10": 5.39, "HSE06-D3(BJ)": 6.38}, "band_edges_from_the_vacuum_eV": {"r²SCAN+rVV10": {"highest_filled": -7.12, "lowest_empty": -1.73}, "HSE06-D3(BJ)": {"highest_filled": -7.87, "lowest_empty": -1.49}}, "dipole_e_Å": -0.38}, "binding": {"value": {"quantity": "adsorption energy of the whole precursor, which is negative where it binds", "eV": {"r²SCAN+rVV10": -0.77, "HSE06-D3(BJ)": -0.75, "optB88-vdW": -0.97, "rev-vdW-DF2": -0.65, "ωB97M-V": -0.83}, "agreement": "The slab's 5 methods with dispersion agree on the sign, and span 0.32 eV, or 42% of r²SCAN+rVV10's value."}, "held_by": "no bond or hydrogen bond, going by distances", "shortest_distances_Å": {"its H to an inhibitor's O": 2.42}, "height_of_its_Ru_above_the_undisturbed_layer's_highest_heavy_atom_Å": -0.8, "bader_charge_of_the_bound_molecule_e": -0.01}, "reactions": [{"sort": "addition of the face's O–H to its tmm ligand and its Ru", "equation": "O–H* + Ru(tmm)(CO)₃ → O–Ru(CO)₃(tmm·H)*"}, {"sort": "loss of its CO to the gas", "equation": "Ru(tmm)(CO)₃ → Ru(tmm)(CO)₂* + CO"}, {"sort": "an attack at a lone pair of the inhibitor's O", "equation": "[C₄H₁₀O₃P]* + Ru(tmm)(CO)₃ → [C₄H₁₀O₃P]Ru(tmm)(CO)₂* + CO", "outcome": "DFT converged a saddle. On the way in between the inhibitors, the potential found no hump that lay above both its own top of the reaction and a level 1.1 eV under the gas.", "doubts": ["Some of these results are doubtful; see the notes after them."], "values": [{"quantity": "energy of the saddle, from the layer and the gas apart", "eV": {"r²SCAN+rVV10": 1.12, "HSE06-D3(BJ)": 1.2, "optB88-vdW": 0.82, "rev-vdW-DF2": 1.3, "ωB97M-V": 0.9}, "agreement": "The slab's 5 methods with dispersion agree on the sign, and span 0.48 eV, or 43% of r²SCAN+rVV10's value."}, {"quantity": "barrier, from the bound precursor to the saddle", "eV": {"r²SCAN+rVV10": 1.89, "HSE06-D3(BJ)": 1.96, "optB88-vdW": 1.79, "rev-vdW-DF2": 1.95, "ωB97M-V": 1.73}, "agreement": "The slab's 5 methods with dispersion span 0.23 eV, or 12% of r²SCAN+rVV10's value."}, {"quantity": "reaction energy with all the products on the surface, from the layer and the gas apart", "eV": {"r²SCAN+rVV10": 0.57, "HSE06-D3(BJ)": 0.59, "optB88-vdW": 0.28, "rev-vdW-DF2": 0.79, "ωB97M-V": 0.18}, "agreement": "The slab's 5 methods with dispersion agree on the sign, and span 0.61 eV, or 107% of r²SCAN+rVV10's value."}, {"quantity": "reaction energy with its last product in the gas, from the layer and the gas apart", "eV": {"r²SCAN+rVV10": 0.86, "HSE06-D3(BJ)": 0.88, "optB88-vdW": 0.65, "rev-vdW-DF2": 1.02, "ωB97M-V": 0.49}, "agreement": "The slab's 5 methods with dispersion agree on the sign, and span 0.53 eV, or 62% of r²SCAN+rVV10's value."}], "states": [{"state": "the reaction's top", "energy_eV": 1.12, "lengths_Å": {"Ru182–O99": 2.78, "Ru182–C193": 2.68}, "height_of_its_Ru_above_the_undisturbed_layer's_highest_heavy_atom_Å": -2.8, "bonded_neighbours_Å": {"O99": "P96 1.50", "Ru182": "C197 1.87, C195 1.89, C184 2.07, C186 2.13, C185 2.26, C183 2.32", "C193": "O194 1.13"}, "bader_charges_e": {"O99": -1.52, "Ru182": 0.88, "C193": 1.12}, "gap_eV": {"r²SCAN+rVV10": 2.91, "HSE06-D3(BJ)": 3.78}, "dipole_e_Å": -0.37}, {"state": "the products on the surface", "energy_eV": 0.57, "lengths_Å": {"Ru182–O99": 2.26, "Ru182–C193": 4.36}, "height_of_its_Ru_above_the_undisturbed_layer's_highest_heavy_atom_Å": -2.7, "bonded_neighbours_Å": {"O99": "P96 1.51, Ru182 2.26", "Ru182": "C197 1.88, C195 1.88, C184 2.06, C186 2.15, C183 2.25, C185 2.26, O99 2.26", "C193": "O194 1.13"}, "bader_charges_e": {"O99": -1.5, "Ru182": 0.93, "C193": 1.24}, "gap_eV": {"r²SCAN+rVV10": 3.5, "HSE06-D3(BJ)": 4.3}, "dipole_e_Å": -0.59}, {"state": "the surface without what leaves", "energy_eV": 0.86, "lengths_Å": {"Ru182–O99": 2.26}, "height_of_its_Ru_above_the_undisturbed_layer's_highest_heavy_atom_Å": -2.8, "bonded_neighbours_Å": {"O99": "P96 1.51, Ru182 2.26", "Ru182": "C197 1.88, C195 1.88, C184 2.06, C186 2.15, C183 2.25, C185 2.26, O99 2.26"}, "bader_charges_e": {"O99": -1.51, "Ru182": 0.93}, "gap_eV": {"r²SCAN+rVV10": 3.48, "HSE06-D3(BJ)": 4.26}, "dipole_e_Å": -0.59}], "positions_Å": {"the reaction's top": "P96 11.26 0.32 17.36; O99 12.12 1.33 18.07; Ru182 14.62 1.00 19.23; C183 16.31 -0.20 18.18; C184 16.04 -0.48 19.54; C185 14.83 -1.17 19.83; C186 16.33 0.61 20.44; H187 17.15 0.43 17.91; H188 15.94 -0.88 17.42; H189 14.57 -1.35 20.87; H190 14.45 -1.88 19.11; H191 16.11 0.48 21.49; H192 17.17 1.25 20.21; C193 14.57 1.12 16.55; O194 15.23 1.61 15.77; C195 15.03 2.83 18.99; O196 15.31 3.94 19.03; C197 13.42 1.33 20.62; O198 12.78 1.44 21.57"}, "notes_on_the_results": {"doubts": ["Its saddle wasn't followed down to the reactants and the products."]}}], "rates": {"celsius": [150, 250, 350], "gas_pressure_Pa": 10, "log10_collisions_with_a_site_per_second": [4.2, 4.2, 4.1], "the_whole_molecule": {"vibrations": "estimated", "entropy_of_adsorption_J_per_mol_K_at_250_C_and_1_bar": -184, "desorption": {"log10_prefactor_per_second_at_250_C": 17.6, "arrhenius_activation_energy_eV_at_250_C": {"r²SCAN+rVV10": 0.55, "optB88-vdW": 0.75, "HSE06-D3(BJ)": 0.53, "ωB97M-V": 0.61}, "log10_rate_constant_per_second": {"r²SCAN+rVV10": [11.0, 12.3, "at once"], "rev-vdW-DF2": [12.4, "at once", "at once"], "optB88-vdW": [8.6, 10.3, 11.5], "HSE06-D3(BJ)": [11.2, 12.5, "at once"], "ωB97M-V": [10.3, 11.7, 12.6], "spread": [3.8, null, null]}}, "log10_share_of_sites_taken_if_it_did_not_react": {"r²SCAN+rVV10": [-6.8, -8.1, -9.0], "rev-vdW-DF2": [-8.2, -9.2, -9.9], "optB88-vdW": [-4.4, -6.2, -7.3], "HSE06-D3(BJ)": [-7.0, -8.3, -9.1], "ωB97M-V": [-6.0, -7.5, -8.5], "spread": [3.8, 3.0, 2.6]}}, "reactions": [{"equation": "O–H* + Ru(tmm)(CO)₃ → O–Ru(CO)₃(tmm·H)*"}, {"equation": "Ru(tmm)(CO)₃ → Ru(tmm)(CO)₂* + CO"}, {"equation": "[C₄H₁₀O₃P]* + Ru(tmm)(CO)₃ → [C₄H₁₀O₃P]Ru(tmm)(CO)₂* + CO, where the inhibitor's group is in square brackets", "vibrations": "estimated", "over_its_transition_state_from_the_bound_molecule": {"log10_prefactor_per_second_at_250_C": 12.7, "arrhenius_activation_energy_eV_at_250_C": {"r²SCAN+rVV10": 1.79, "rev-vdW-DF2": 1.85, "optB88-vdW": 1.69, "HSE06-D3(BJ)": 1.86, "ωB97M-V": 1.63}, "log10_rate_constant_per_second": {"r²SCAN+rVV10": [-8.7, -4.6, -1.8], "rev-vdW-DF2": [-9.4, -5.2, -2.3], "optB88-vdW": [-7.5, -3.6, -1.0], "HSE06-D3(BJ)": [-9.4, -5.2, -2.3], "ωB97M-V": [-6.8, -3.1, -0.5], "spread": [2.6, 2.1, 1.8]}}, "log10_reverse_rate_constant_per_second": {"r²SCAN+rVV10": [6.1, 7.3, 8.2], "rev-vdW-DF2": [6.5, 7.7, 8.5], "optB88-vdW": [6.2, 7.4, 8.2], "HSE06-D3(BJ)": [5.3, 6.7, 7.6], "ωB97M-V": [4.1, 5.7, 6.8], "spread": [2.4, 2.0, 1.7]}, "desorption_of_its_by_product": {"log10_rate_constant_per_second": {"r²SCAN+rVV10": [12.6, "at once", "at once"], "rev-vdW-DF2": ["at once", "at once", "at once"], "optB88-vdW": [11.6, 12.3, 12.7], "HSE06-D3(BJ)": [12.5, 13.0, "at once"], "ωB97M-V": [12.2, 12.8, "at once"]}}, "log10_chance_that_a_colliding_molecule_reacts_before_it_leaves": {"r²SCAN+rVV10": [-19.7, -16.9, -14.9], "rev-vdW-DF2": [-21.8, -18.6, -16.4], "optB88-vdW": [-16.1, -14.0, -12.5], "HSE06-D3(BJ)": [-20.7, -17.7, -15.6], "ωB97M-V": [-17.0, -14.7, -13.1], "spread": [5.7, 4.6, 3.9]}, "log10_rate_per_site_per_second_if_it_were_the_only_reaction": {"r²SCAN+rVV10": [-15.5, -12.7, -10.8], "rev-vdW-DF2": [-17.6, -14.4, -12.2], "optB88-vdW": [-11.9, -9.8, -8.4], "HSE06-D3(BJ)": [-16.4, -13.5, -11.5], "ωB97M-V": [-12.8, -10.6, -9.0], "spread": [5.7, 4.6, 3.8]}}]}}, "on_the_layer_with_one_molecule_missing": {"the_layer_alone": {"room_above_the_roomiest_site_Å": 3.3, "gap_eV": {"r²SCAN+rVV10": 5.81, "HSE06-D3(BJ)": 6.84}, "band_edges_from_the_vacuum_eV": {"r²SCAN+rVV10": {"highest_filled": -7.27, "lowest_empty": -1.46}, "HSE06-D3(BJ)": {"highest_filled": -8.05, "lowest_empty": -1.21}}, "dipole_e_Å": -0.13}, "binding": {"value": {"quantity": "adsorption energy of the whole precursor, which is negative where it binds", "eV": {"r²SCAN+rVV10": -0.7, "HSE06-D3(BJ)": -0.71, "optB88-vdW": -0.95, "rev-vdW-DF2": -0.6, "ωB97M-V": -0.81}, "agreement": "The slab's 5 methods with dispersion agree on the sign, and span 0.35 eV, or 50% of r²SCAN+rVV10's value."}, "held_by": "no bond or hydrogen bond, going by distances", "shortest_distances_Å": {"its O to an inhibitor's H": 2.55}, "height_of_its_Ru_above_the_undisturbed_layer's_highest_heavy_atom_Å": -2.1, "bader_charge_of_the_bound_molecule_e": 0.0}, "reactions": [{"sort": "addition of the face's O–H to its tmm ligand and its Ru", "equation": "O–H* + Ru(tmm)(CO)₃ → O–Ru(CO)₃(tmm·H)*", "outcome": "DFT converged a saddle, which in the learned potential leads from the whole precursor to the products. On the way in between the inhibitors, the potential found no hump that lay above both its own top of the reaction and a level 1.1 eV under the gas.", "values": [{"quantity": "energy of the saddle, from the layer and the gas apart", "eV": {"r²SCAN+rVV10": 1.06, "HSE06-D3(BJ)": 1.12, "optB88-vdW": 0.74, "rev-vdW-DF2": 1.21, "ωB97M-V": 0.99}, "agreement": "The slab's 5 methods with dispersion agree on the sign, and span 0.47 eV, or 44% of r²SCAN+rVV10's value."}, {"quantity": "barrier, from the bound precursor to the saddle", "eV": {"r²SCAN+rVV10": 1.76, "HSE06-D3(BJ)": 1.83, "optB88-vdW": 1.69, "rev-vdW-DF2": 1.81, "ωB97M-V": 1.8}, "agreement": "The slab's 5 methods with dispersion span 0.14 eV, or 8% of r²SCAN+rVV10's value."}, {"quantity": "that top less the same reaction's on the clean face, each from its own reactants apart, in its own cell and at its own best site, which needn't be the same one", "eV": {"r²SCAN+rVV10": 0.89, "HSE06-D3(BJ)": 1.0, "optB88-vdW": 0.84, "rev-vdW-DF2": 0.97, "ωB97M-V": 0.86}, "agreement": "The slab's 5 methods with dispersion agree on the sign, and span 0.16 eV, or 18% of r²SCAN+rVV10's value."}, {"quantity": "reaction energy with all the products on the surface, from the layer and the gas apart", "eV": {"r²SCAN+rVV10": 0.03, "HSE06-D3(BJ)": 0.17, "optB88-vdW": -0.19, "rev-vdW-DF2": 0.33, "ωB97M-V": -0.14}, "agreement": "The slab's 5 methods with dispersion disagree on the sign, and span 0.52 eV."}], "states": [{"state": "the reaction's top", "energy_eV": 1.06, "lengths_Å": {"H91–C167": 1.2, "Ru166–O90": 3.19, "O90–H91": 1.53, "Ru166–C167": 2.66}, "height_of_its_Ru_above_the_undisturbed_layer's_highest_heavy_atom_Å": -4.1, "bonded_neighbours_Å": {"O90": "Si69 1.56", "H91": "C167 1.20", "Ru166": "C181 1.82, C177 1.94, C179 1.95, C168 2.14, C169 2.24, C170 2.26", "C167": "H171 1.08, H172 1.09, H91 1.20, C168 1.47"}, "bader_charges_e": {"O90": -1.52, "H91": 0.29, "Ru166": 0.97, "C167": -0.18}, "gap_eV": {"r²SCAN+rVV10": 2.47, "HSE06-D3(BJ)": 3.51}, "dipole_e_Å": 0.2}, {"state": "the products on the surface", "energy_eV": 0.03, "lengths_Å": {"H91–C167": 1.08, "Ru166–O90": 2.16, "O90–H91": 2.36, "Ru166–C167": 3.25}, "height_of_its_Ru_above_the_undisturbed_layer's_highest_heavy_atom_Å": -4.9, "bonded_neighbours_Å": {"O90": "Si69 1.58, Ru166 2.16", "H91": "C167 1.08", "Ru166": "C181 1.85, C177 1.91, C179 1.95, C169 2.24, C168 2.27, C170 2.33, O90 2.16", "C167": "H91 1.08, H171 1.09, H172 1.09, C168 1.49"}, "bader_charges_e": {"O90": -1.5, "H91": 0.05, "Ru166": 1.08, "C167": 0.07}, "gap_eV": {"r²SCAN+rVV10": 3.39, "HSE06-D3(BJ)": 4.42}, "dipole_e_Å": -0.16}]}, {"sort": "loss of its CO to the gas", "equation": "Ru(tmm)(CO)₃ → Ru(tmm)(CO)₂* + CO", "outcome": "Its products didn't keep their bonds as DFT relaxed them."}, {"sort": "an attack at a lone pair of the inhibitor's O", "equation": "[C₄H₁₀O₃P]* + Ru(tmm)(CO)₃ → [C₄H₁₀O₃P]Ru(tmm)(CO)₂* + CO", "outcome": "DFT converged a saddle. On the way in between the inhibitors, the potential found no hump that lay above both its own top of the reaction and a level 1.1 eV under the gas.", "doubts": ["Some of these results are doubtful; see the notes after them."], "values": [{"quantity": "energy of the saddle, from the layer and the gas apart", "eV": {"r²SCAN+rVV10": 1.03, "HSE06-D3(BJ)": 1.03, "optB88-vdW": 0.69, "rev-vdW-DF2": 1.09, "ωB97M-V": 0.83}, "agreement": "The slab's 5 methods with dispersion agree on the sign, and span 0.40 eV, or 39% of r²SCAN+rVV10's value."}, {"quantity": "barrier, from the bound precursor to the saddle", "eV": {"r²SCAN+rVV10": 1.74, "HSE06-D3(BJ)": 1.74, "optB88-vdW": 1.64, "rev-vdW-DF2": 1.69, "ωB97M-V": 1.64}, "agreement": "The slab's 5 methods with dispersion span 0.10 eV, or 6% of r²SCAN+rVV10's value."}, {"quantity": "reaction energy with all the products on the surface, from the layer and the gas apart", "eV": {"r²SCAN+rVV10": 0.61, "HSE06-D3(BJ)": 0.53, "optB88-vdW": 0.25, "rev-vdW-DF2": 0.69, "ωB97M-V": 0.24}, "agreement": "The slab's 5 methods with dispersion agree on the sign, and span 0.45 eV, or 74% of r²SCAN+rVV10's value."}, {"quantity": "reaction energy with its last product in the gas, from the layer and the gas apart", "eV": {"r²SCAN+rVV10": 0.84, "HSE06-D3(BJ)": 0.76, "optB88-vdW": 0.55, "rev-vdW-DF2": 0.89, "ωB97M-V": 0.49}, "agreement": "The slab's 5 methods with dispersion agree on the sign, and span 0.40 eV, or 48% of r²SCAN+rVV10's value."}], "states": [{"state": "the reaction's top", "energy_eV": 1.03, "lengths_Å": {"Ru166–O154": 2.71, "Ru166–C177": 2.69}, "height_of_its_Ru_above_the_undisturbed_layer's_highest_heavy_atom_Å": -2.1, "bonded_neighbours_Å": {"O154": "P152 1.49", "Ru166": "C179 1.88, C181 1.88, C168 2.07, C170 2.13, C169 2.27, C167 2.29", "C177": "O178 1.14"}, "bader_charges_e": {"O154": -1.53, "Ru166": 0.89, "C177": 1.13}, "gap_eV": {"r²SCAN+rVV10": 2.99, "HSE06-D3(BJ)": 3.9}, "dipole_e_Å": -0.68}, {"state": "the products on the surface", "energy_eV": 0.61, "lengths_Å": {"Ru166–O154": 2.29, "Ru166–C177": 4.0}, "height_of_its_Ru_above_the_undisturbed_layer's_highest_heavy_atom_Å": -2.8, "bonded_neighbours_Å": {"O154": "P152 1.50, Ru166 2.29", "Ru166": "C179 1.88, C181 1.88, C168 2.07, C170 2.15, C169 2.26, C167 2.26, O154 2.29", "C177": "O178 1.13"}, "bader_charges_e": {"O154": -1.51, "Ru166": 0.92, "C177": 1.2}, "gap_eV": {"r²SCAN+rVV10": 3.33, "HSE06-D3(BJ)": 4.11}, "dipole_e_Å": -0.74}, {"state": "the surface without what leaves", "energy_eV": 0.84, "lengths_Å": {"Ru166–O154": 2.29}, "height_of_its_Ru_above_the_undisturbed_layer's_highest_heavy_atom_Å": -2.8, "bonded_neighbours_Å": {"O154": "P152 1.50, Ru166 2.29", "Ru166": "C179 1.87, C181 1.88, C168 2.07, C170 2.15, C169 2.26, C167 2.26, O154 2.29"}, "bader_charges_e": {"O154": -1.51, "Ru166": 0.92}, "gap_eV": {"r²SCAN+rVV10": 3.3, "HSE06-D3(BJ)": 4.07}, "dipole_e_Å": -0.74}], "positions_Å": {"the reaction's top": "P152 7.00 2.46 17.65; O154 7.59 1.16 18.09; Ru166 7.25 -0.13 20.44; C167 9.17 -1.25 21.00; C168 8.04 -2.04 20.62; C169 7.65 -2.02 19.25; C170 6.94 -1.93 21.55; H171 9.43 -1.17 22.04; H172 9.96 -1.10 20.28; H173 6.73 -2.53 18.96; H174 8.39 -1.88 18.48; H175 6.01 -2.44 21.31; H176 7.16 -1.84 22.60; C177 9.35 1.55 20.40; O178 10.05 1.92 21.21; C179 7.02 1.00 21.93; O180 6.83 1.58 22.91; C181 5.46 0.02 19.86; O182 4.35 -0.07 19.57"}, "notes_on_the_results": {"doubts": ["Its saddle wasn't followed down to the reactants and the products."]}}], "rates": {"celsius": [150, 250, 350], "gas_pressure_Pa": 10, "log10_collisions_with_a_site_per_second": [4.2, 4.2, 4.1], "the_whole_molecule": {"vibrations": "estimated", "entropy_of_adsorption_J_per_mol_K_at_250_C_and_1_bar": -184, "desorption": {"log10_prefactor_per_second_at_250_C": 17.6, "arrhenius_activation_energy_eV_at_250_C": {"r²SCAN+rVV10": 0.59, "rev-vdW-DF2": 0.49, "optB88-vdW": 0.83, "HSE06-D3(BJ)": 0.6, "ωB97M-V": 0.7}, "log10_rate_constant_per_second": {"r²SCAN+rVV10": [10.5, 11.9, 12.8], "rev-vdW-DF2": [11.7, 12.9, "at once"], "optB88-vdW": [7.6, 9.5, 10.8], "HSE06-D3(BJ)": [10.4, 11.8, 12.7], "ωB97M-V": [9.2, 10.8, 11.9], "spread": [4.1, 3.4, null]}}, "log10_share_of_sites_taken_if_it_did_not_react": {"r²SCAN+rVV10": [-6.3, -7.7, -8.6], "rev-vdW-DF2": [-7.5, -8.7, -9.5], "optB88-vdW": [-3.4, -5.3, -6.7], "HSE06-D3(BJ)": [-6.2, -7.6, -8.6], "ωB97M-V": [-5.0, -6.7, -7.8], "spread": [4.1, 3.4, 2.8]}}, "reactions": [{"equation": "O–H* + Ru(tmm)(CO)₃ → O–Ru(CO)₃(tmm·H)*", "note": "By r²SCAN+rVV10 at 150 °C its product mostly falls back, so its rate rests on the assumed further step, and would be higher if that is quicker.", "vibrations": "estimated", "over_its_transition_state_from_the_bound_molecule": {"log10_prefactor_per_second_at_250_C": 12.1, "log10_rate_constant_per_second": {"r²SCAN+rVV10": [-8.3, -4.4, -1.7], "rev-vdW-DF2": [-8.8, -4.8, -2.1], "optB88-vdW": [-7.4, -3.7, -1.2], "HSE06-D3(BJ)": [-9.1, -5.1, -2.3], "ωB97M-V": [-8.7, -4.8, -2.1], "spread": [1.7, 1.4, 1.1]}}, "log10_rate_per_site_per_second_if_it_were_the_only_reaction": {"r²SCAN+rVV10": [-16.3, -16.0, -15.8], "rev-vdW-DF2": [-19.8, -18.9, -18.3], "optB88-vdW": [-13.6, -13.9, -14.0], "HSE06-D3(BJ)": [-17.9, -17.3, -16.9], "ωB97M-V": [-14.3, -14.3, -14.4], "spread": [6.2, 5.0, 4.3]}}, {"equation": "[C₄H₁₀O₃P]* + Ru(tmm)(CO)₃ → [C₄H₁₀O₃P]Ru(tmm)(CO)₂* + CO, where the inhibitor's group is in square brackets", "vibrations": "estimated", "over_its_transition_state_from_the_bound_molecule": {"log10_prefactor_per_second_at_250_C": 13.1, "arrhenius_activation_energy_eV_at_250_C": {"r²SCAN+rVV10": 1.71, "rev-vdW-DF2": 1.66, "optB88-vdW": 1.61, "HSE06-D3(BJ)": 1.72, "ωB97M-V": 1.61}, "log10_rate_constant_per_second": {"r²SCAN+rVV10": [-7.3, -3.4, -0.7], "rev-vdW-DF2": [-6.7, -2.9, -0.3], "optB88-vdW": [-6.1, -2.4, 0.1], "HSE06-D3(BJ)": [-7.3, -3.4, -0.8], "ωB97M-V": [-6.1, -2.4, 0.1], "spread": [1.2, 1.0, 0.9]}}, "log10_reverse_rate_constant_per_second": {"r²SCAN+rVV10": [7.3, 8.2, 8.9], "rev-vdW-DF2": [7.5, 8.4, 9.0], "optB88-vdW": [7.1, 8.1, 8.7], "HSE06-D3(BJ)": [6.3, 7.4, 8.2], "ωB97M-V": [5.3, 6.6, 7.5], "spread": [2.2, 1.8, 1.5]}, "desorption_of_its_by_product": {"log10_rate_constant_per_second": {"r²SCAN+rVV10": ["at once", "at once", "at once"], "rev-vdW-DF2": ["at once", "at once", "at once"], "optB88-vdW": [12.7, "at once", "at once"], "HSE06-D3(BJ)": ["at once", "at once", "at once"], "ωB97M-V": ["at once", "at once", "at once"]}}, "log10_chance_that_a_colliding_molecule_reacts_before_it_leaves": {"r²SCAN+rVV10": [-17.8, -15.2, -13.5], "rev-vdW-DF2": [-18.4, -15.8, -13.9], "optB88-vdW": [-13.7, -11.9, -10.7], "HSE06-D3(BJ)": [-17.7, -15.2, -13.5], "ωB97M-V": [-15.3, -13.3, -11.8], "spread": [4.7, 3.9, 3.2]}, "log10_rate_per_site_per_second_if_it_were_the_only_reaction": {"r²SCAN+rVV10": [-13.5, -11.1, -9.4], "rev-vdW-DF2": [-14.2, -11.6, -9.8], "optB88-vdW": [-9.5, -7.8, -6.6], "HSE06-D3(BJ)": [-13.5, -11.0, -9.3], "ωB97M-V": [-11.1, -9.1, -7.7], "spread": [4.7, 3.8, 3.2]}}]}}, "run_times": ["annealing of the layer with the learned potential PET-MAD and D3(BJ), 2 runs (165 to 181 atoms): 1,184 to 2,043 s each on 16 vCPUs (AMD EPYC).", "search for the precursor's poses on the layer with the learned potential PET-MAD and D3(BJ), 2 runs (182 to 198 atoms): 1,204 to 1,231 s each on 16 vCPUs (AMD EPYC).", "search for the precursor's reaction in the layer with the learned potential PET-MAD and D3(BJ), 6 runs (182 to 198 atoms): 2,962 to 6,289 s each on 16 vCPUs (AMD EPYC).", "r²SCAN+rVV10 relaxation of a molecule in the DFT code, with the learned potential PET-MAD choosing the steps, 2 runs (2 to 17 atoms): 14 to 42 s each on 8 vCPUs (AMD EPYC).", "r²SCAN+rVV10 single point of a molecule in the DFT code, with a search for lower electronic states, 2 runs (2 to 17 atoms): 18 to 45 s each on 8 vCPUs (AMD EPYC).", "r²SCAN+rVV10 relaxation, with the learned potential PET-MAD choosing the steps, 25 runs (165 to 198 atoms): 26 to 316 s each on 16 vCPUs (AMD EPYC, Intel Xeon).", "anneals by molecular dynamics, and relaxations with a learned potential, and not DFT, 7 runs (182 to 198 atoms): 151 to 197 s each on one shared H100.", "r²SCAN+rVV10 single point, with a search for lower electronic states, 19 runs (165 to 198 atoms): 83 to 277 s each on 16 vCPUs (AMD EPYC).", "r²SCAN+rVV10 held relaxation, with the learned potential PET-MAD choosing the steps, 4 runs (182 to 198 atoms): 82 to 172 s each on 16 vCPUs (AMD EPYC, Intel Xeon).", "r²SCAN+rVV10 search for a saddle in the DFT code, with the learned potential PET-MAD choosing the steps, 6 runs (182 to 198 atoms): 187 to 1,163 s each on 16 vCPUs (AMD EPYC).", "rev-vdW-DF2 single point, with a search for lower electronic states, 4 runs (165 to 181 atoms): 57 to 85 s each on 16 vCPUs (AMD EPYC).", "optB88-vdW single point, with a search for lower electronic states, 4 runs (165 to 181 atoms): 60 to 86 s each on 16 vCPUs (AMD EPYC).", "HSE06-D3(BJ) single point, with a search for lower electronic states, 4 runs (165 to 181 atoms): 17 to 22 s each on one H200.", "ωB97M-V single point, with a search for lower electronic states, 4 runs (165 to 181 atoms): 29 to 36 s each on one H200.", "rev-vdW-DF2 single point of a molecule in the DFT code, with a search for lower electronic states, 2 runs (2 to 17 atoms): 12 to 36 s each on 8 vCPUs (AMD EPYC).", "optB88-vdW single point of a molecule in the DFT code, with a search for lower electronic states, 2 runs (2 to 17 atoms): 10 to 38 s each on 8 vCPUs (AMD EPYC).", "HSE06-D3(BJ) single point of a molecule in the DFT code, with a search for lower electronic states (17 atoms): 16 s on one H200.", "ωB97M-V single point of a molecule in the DFT code, with a search for lower electronic states (17 atoms): 24 s on one H200.", "HSE06-D3(BJ) single point of a molecule in the DFT code, with a search for lower electronic states (2 atoms): 11 s on 8 vCPUs (AMD EPYC).", "ωB97M-V single point of a molecule in the DFT code, with a search for lower electronic states (2 atoms): 28 s on 8 vCPUs (AMD EPYC).", "rev-vdW-DF2 single points on 6 structures in the DFT code, with a search for lower electronic states (198 atoms): 270 s on 16 vCPUs (AMD EPYC).", "optB88-vdW single points on 6 structures in the DFT code, with a search for lower electronic states (198 atoms): 488 s on 16 vCPUs (AMD EPYC).", "HSE06-D3(BJ) single points on 6 structures in the DFT code, with a search for lower electronic states (198 atoms): 150 s on one H200.", "ωB97M-V single points on 6 structures in the DFT code, with a search for lower electronic states (198 atoms): 297 s on one H200.", "rev-vdW-DF2 single points on 9 structures in the DFT code, with a search for lower electronic states (182 atoms): 670 s on 16 vCPUs (AMD EPYC).", "optB88-vdW single points on 9 structures in the DFT code, with a search for lower electronic states (182 atoms): 585 s on 16 vCPUs (AMD EPYC).", "HSE06-D3(BJ) single points on 9 structures in the DFT code, with a search for lower electronic states (182 atoms): 123 s on one H200.", "ωB97M-V single points on 9 structures in the DFT code, with a search for lower electronic states (182 atoms): 365 s on one H200."]}